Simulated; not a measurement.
{"formula": "CaPt2AlSn", "space_group": "P4/nmm", "property": "electric field gradients and quadrupole couplings", "method": {"name": "r²SCAN", "program": "dft", "known_error": "These runs use's own PAW data, which differ from the ground state's."}, "notes": ["The gradients are for atoms at rest. Vzz is the tensor's principal value of largest size. A coupling is the size of eQVzz/h, for the isotope's tabulated quadrupole moment Q (Stone, IAEA, INDC(NDS)-0833, 2021). A site's number counts its element's sites in the structure's order.", "Spin–orbit coupling is left out, which can move the gradients at and beside Pt and Sn. In our tests it moved some heavy elements' by next to nothing, and Bi's in Bi₂Se₃ by over half."], "caution": "Some of these results are doubtful; see the notes after them.", "structure": {"origin_choice": 2, "cell": {"a": 4.233, "c": 11.31}, "sites": [["Ca", "2c", 0.25, 0.25, 0.2642], ["Pt", "2a", 0.75, 0.25, 0], ["Pt", "2c", 0.25, 0.25, 0.6225], ["Al", "2b", 0.75, 0.25, 0.5], ["Sn", "2c", 0.25, 0.25, 0.8575]], "relaxed_in": "r²SCAN", "starting_structure": "a guess, made by putting other elements into a known structure and scaling its cell"}, "values": {"sites": {"Ca": {"Vzz_1e21_V_per_m2": 1.49, "asymmetry": 0.0, "isotope": "43Ca", "quadrupole_coupling_size_MHz": 1.47, "highest_NQR_line_MHz": 0.314}, "Pt1": {"Vzz_1e21_V_per_m2": 0.98, "asymmetry": 0.0, "Vzz_axis": "along c"}, "Pt2": {"Vzz_1e21_V_per_m2": -6.12, "asymmetry": 0.0, "Vzz_axis": "along c (towards a neighbouring Sn)"}, "Al": {"Vzz_1e21_V_per_m2": -0.62, "asymmetry": 0.0, "isotope": "27Al", "quadrupole_coupling_size_MHz": 2.18, "highest_NQR_line_MHz": 0.655}, "Sn": {"Vzz_1e21_V_per_m2": -7.82, "asymmetry": 0.0}}}, "ground_state": {"method": "r²SCAN", "program": "dft", "energy_above_hull_meV_per_atom": 118, "magnetic_order": "none"}, "notes_on_the_results": {"notes": ["At Pt1, a coarser mesh of k-points changes the gradient by 12%.", "By Löwdin's projections in the DFT code, Pt1's d orbitals hold 9.07 electrons, and dxy + dx²−y² − (dxz + dyz)/2 − dz² is −0.03, with z along the axis of Vzz; Pt2's d orbitals hold 9.11 electrons, and dxy + dx²−y² − (dxz + dyz)/2 − dz² is +0.04, with z along the axis of Vzz. These counts move charge from anions to cations, so they compare only between sites with like neighbours, and to about 0.03 electron. A positive imbalance makes Vzz more positive, but uneven p orbitals, which aren't counted, often outweigh it.", "The gradient at Pt1 and Pt2 is what is left of large parts that cancel.", "At Ca, Al and Sn, a coarser mesh of k-points may change the gradient by up to a quarter, or by 0.04 × 10²¹ V/m² where it is small.", "We haven't compared a gradient at Pt1 and Pt2 with measurement, so the known error doesn't cover it."]}, "run_times": {"this_property": ["r²SCAN single point with electric field gradients (10 atoms, 1,960 k-points): 42 s on 4 vCPUs (Intel Xeon).", "r²SCAN single point with electric field gradients on a coarser k-mesh as a check (10 atoms, 968 k-points): 19 s on 4 vCPUs (AMD EPYC).", "r²SCAN single point (10 atoms, 432 k-points): 28 s on 4 vCPUs (AMD EPYC).", "Together these used 5.9 vCPU-minutes."]}}